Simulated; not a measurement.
{"formula": "SrPd9Ge2", "space_group": "I4_1/amd", "property": "electric field gradients and quadrupole couplings", "method": {"name": "r²SCAN", "program": "our DFT code", "known_error": "In our tests on 74 crystals, 83 quadrupole couplings of various elements lay typically 10% from the measured ones, and within 25% four times in five, though small ones can be far off."}, "notes": ["The gradients are for atoms at rest. Vzz is the tensor's principal value of largest size. A coupling is the size of eQVzz/h, for the isotope's tabulated quadrupole moment Q (Stone, IAEA, INDC(NDS)-0833, 2021). A site's number counts its element's sites in the structure's order."], "caution": "Some of these results are doubtful; see the notes after them.", "structure": {"origin_choice": 2, "cell": {"a": 10.904, "c": 6.751}, "sites": [["Sr", "4a", 0, 0.75, 0.125], ["Pd", "4b", 0, 0.25, 0.375], ["Pd", "32i", 0.1232, 0.051, 0.1859], ["Ge", "8d", 0, 0, 0.5]], "relaxed_in": "r²SCAN", "starting_structure": "a calculated one from the Alexandria database"}, "values": {"sites": {"Sr": {"Vzz_1e21_V_per_m2": 0.27, "asymmetry": 0.0, "isotope": "87Sr", "quadrupole_coupling_size_MHz": 1.98, "highest_NQR_line_MHz": 0.329}, "Pd1": {"Vzz_1e21_V_per_m2": 4.87, "asymmetry": 0.0, "isotope": "105Pd", "quadrupole_coupling_size_MHz": 77.7, "highest_NQR_line_MHz": 23.3}, "Pd2": {"Vzz_1e21_V_per_m2": 4.85, "asymmetry": 0.68, "isotope": "105Pd", "quadrupole_coupling_size_MHz": 77.4, "highest_NQR_line_MHz": 21.6}, "Ge": {"Vzz_1e21_V_per_m2": 6.97, "asymmetry": 0.17, "Vzz_axis": "at 86° to its shortest bond (to Pd)", "isotope": "73Ge", "quadrupole_coupling_size_MHz": 33.0, "highest_NQR_line_MHz": 5.49}}}, "ground_state": {"method": "r²SCAN", "program": "our DFT code", "energy_above_hull_meV_per_atom": 4, "magnetic_order": "none"}, "notes_on_the_results": {"notes": ["By Löwdin's projections, Ge's p orbital along the axis of Vzz holds 0.85 electrons, and the two across it 0.92 each on average. These counts move charge from anions to cations, so they compare only between sites with like neighbours, and to about 0.03 electron. In our tests an imbalance of under 0.2 electron followed the gradient poorly.", "The gradient at Pd1 and Pd2 is what is left of large parts that cancel. In our repeats of gradients over 0.3 × 10²¹ V/m² that passed our other checks, our DFT code's and VASP's sizes differed by over a quarter at 3 of 36 sites of Pd and 12 of 55 of Pt.", "At Sr, Pd1 and Pd2, a coarser mesh of k-points may change the gradient by up to a quarter, or by 0.04 × 10²¹ V/m² where it is small."]}, "run_times": {"this_property": ["Our DFT code, r²SCAN single point with electric field gradients, 2 runs (24 atoms): 11 s (256 k-points) and 45 s (500 k-points) on 16 vCPUs.", "Our DFT code, r²SCAN single point (24 atoms, 256 k-points): 40 s on 16 vCPUs (Intel Xeon).", "Together these used 26 vCPU-minutes."]}}